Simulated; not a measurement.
{"formula": "Y8CP3S3", "space_group": "R-3m", "property": "electric field gradients and quadrupole couplings", "method": {"name": "r²SCAN", "program": "dft", "known_error": "In our tests on 74 crystals, 83 quadrupole couplings of various elements lay typically 10% from the measured ones, and within 25% four times in five, though small ones can be far off."}, "notes": ["The gradients are for atoms at rest. Vzz is the tensor's principal value of largest size. A coupling is the size of eQVzz/h, for the isotope's tabulated quadrupole moment Q (Stone, IAEA, INDC(NDS)-0833, 2021). A site's number counts its element's sites in the structure's order."], "caution": "Some of these results are doubtful; see the notes after them.", "values": {"sites": {"Y1": {"Vzz_1e21_V_per_m2": 0.46, "asymmetry": 0.0}, "Y2": {"Vzz_1e21_V_per_m2": 0.8, "asymmetry": 0.51}, "C": {"Vzz_1e21_V_per_m2": -0.16, "asymmetry": 0.0}, "P": {"Vzz_1e21_V_per_m2": -0.77, "asymmetry": 0.53}, "S": {"Vzz_1e21_V_per_m2": -0.84, "asymmetry": 0.47, "Vzz_axis": "along c", "isotope": "33S", "quadrupole_coupling_size_MHz": 1.41, "highest_NQR_line_MHz": 0.729}}}, "structure": {"cell": {"a": 7.849, "c": 19.219}, "sites": [["Y", "6c", 0, 0, 0.2473], ["Y", "18h", 0.1528, 0.8472, 0.0779], ["C", "3a", 0, 0, 0], ["P", "9d", 0.5, 0, 0.5], ["S", "9e", 0.5, 0, 0]], "relaxed_in": "r²SCAN", "starting_structure": "a calculated one from the Alexandria database"}, "ground_state": {"method": "r²SCAN", "program": "dft", "energy_above_hull_meV_per_atom": 40, "magnetic_order": "none"}, "notes_on_the_results": {"notes": ["At S, a coarser mesh of k-points changes the gradient by 8%.", "By Löwdin's projections, S's p orbital along the axis of Vzz holds 1.60 electrons, and the two across it 1.58 each on average. These counts move charge from anions to cations, so they compare only between sites with like neighbours, and to about 0.03 electron. In our tests an imbalance of under 0.2 electron followed the gradient poorly.", "At Y1, Y2, C and P, a coarser mesh of k-points may change the gradient by up to a quarter, or by 0.04 × 10²¹ V/m² where it is small."]}, "run_times": {"this_property": ["r²SCAN single point with electric field gradients, 2 runs (15 atoms): 8 s (7×7×7 k-mesh) and 11 s (8×8×8 k-mesh) on 16 vCPUs (AMD EPYC).", "r²SCAN single point (15 atoms, 7×7×7 k-mesh): 17 s on 16 vCPUs (AMD EPYC).", "Together these used 9.6 vCPU-minutes."]}}